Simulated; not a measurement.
{"property": "capture of carriers at a defect's level", "host": "tetragonal SrTiO₃", "formula": "SrTiO3", "space_group": "I4/mcm", "defect": "Mg on a site of Ti", "symbol": "Mg_Ti", "level": "(0/-1)", "series": ["Capture at the levels of Mg_Ti in tetragonal SrTiO₃", "Capture at the (0/-1) level of Mg_Ti in tetragonal SrTiO₃, alone and with a neighbouring defect", "Capture at the (0/-1) level of defects on a site of Ti in tetragonal SrTiO₃", "Capture at the (0/-1) level of Mg on a cation's site, in several hosts"], "method": "Every value is calculated by DFT, and not measured, in our plane-wave PAW DFT code. Each is under its method's name: the screened hybrid HSE06; DD-r²SCAN, which is r²SCAN with a share of 1/ε∞ = 0.177 of unscreened exact exchange; the middle-range hybrid HISS; or plain r²SCAN, whose gap is too narrow. The cell has 130 sites, on r²SCAN's lattice, with one mean-value k-point and smooth cutoffs centred on 510 eV (HSE06 and HISS) and 540 eV (DD-r²SCAN and r²SCAN). Each charge's start came from a search of many sites, shapes and spins in r²SCAN and HSE06, on an earlier build. HSE06 relaxed those starts. To find two states that a downhill path joins, one charge's structure is then given the other charge and relaxed. Each method relaxed both states at those spins, and followed each along the line through the minima, with closed shells kept unpolarised. Lower electronic states were searched for at both minima's structures, and not at the other points. The points take a looser SCF tolerance than the default, which moved a test's energy by under 0.2 meV. Where the carrier leaves its orbital on the defect, the difference of the two curves is extended as a straight line. Levels have Kumagai and Oba's correction (Phys. Rev. B 89, 195205), and count from that method's own band edges. The ions beyond the cell are added, as a second vibration that a point charge displaces, to the relaxation energies, Huang–Rhys factors, light, barriers and cross-sections. Cross-sections follow Alkauskas, Yan and Van de Walle (Phys. Rev. B 90, 075202), on each method's anharmonic curves. All take HSE06's electron–phonon coupling with the bands within 26 meV of the edge, uncorrected for the cell's charge, and a point charge's Sommerfeld factor at HSE06's harmonic mean mass. That analysis is by our own code. There is no spin–orbit coupling, dispersion term, vibrational entropy or narrowing of the gap by vibrations.", "lab_check": {"result": "This kind missed most of the marks that were set before it was compared with measurements. Only its levels passed. The figures are HSE06's, mostly for Si, Ge and GaN, and no gate oxide or silicon nitride was checked.", "levels": "Passed in HSE06 and DD-r²SCAN, and missed in the other two. 55 of 57 were found, and missed by 0.13 eV on average (10% of the gap), and by up to 0.67. DD-r²SCAN's missed by 0.13, HISS's by 0.18 and r²SCAN's by 0.28. Differences within a host missed by 0.14 eV, which is 90% of their mean size, though those over 0.2 eV had the right sign in 93% of pairs. The only three in oxides (Ga₂O₃ and ZnO) were all about 0.4 eV too shallow (34 to 71% of their depth). HSE06's gaps of GaN and AlN are 8% too narrow, and the other hybrids' 5 to 16% too wide. Oxides' gaps may be further off.", "relaxation_energies": "Missed. 20 were too large by 0.17 eV on average (53% of the measured mean), as an offset and not a factor, and the other hybrids' were larger still. In GaN about 0.07 eV of that comes from how the measured ones are defined. Changes within a host were good to 28%, and those over 0.1 eV had the right sign in 96% of pairs. Ten phonon energies were 37% too low, largely as they leave out the ions beyond the cell.", "light": "Missed. All 16 energies were too low, by 0.45 eV on average (17%; DD-r²SCAN's missed by 12% and HISS's by 11%) and by up to 1.3 in ZnO, though changes over 0.2 eV within a host all had the right sign. Ten widths in GaN were within 11% on average, but their order was unreliable.", "cross_sections": "Missed badly. 30 of 44 got a value. The 16 that release under three times their relaxation energy were off by a median factor of 10, and by up to 10⁵. The other 14 were off by a median factor of about 6,000, and by up to 10¹⁰ or more, nearly all too low, as were all 7 at attractive centres.", "barriers": "Missed. The cross-sections' own had a value for only 11, which missed by 0.02 eV on average, or as much as their size. Of the 16 classical barriers on the curves, 8 were under 0.1 eV, and the rest were 0.12 to 2.3 eV. So a high barrier or a small cross-section here doesn't show that the real capture is slow."}, "known_error": "A random sample, of 69 levels of 25 defects, was repeated in HSE06 in a cell about twice as large, at one k-point. In gaps over 2 eV the levels moved by 0.3% of the gap on average, the relaxation energies by 1.5% of their mean and the barriers by 5% of theirs. In narrower gaps those were 1.3%, 7% and 27%, the last mostly in a few cases. Cross-sections typically moved under twofold, but at worst by over 10⁵ (in Ge). By the later, fuller set of those repeats, about one in nine distances between the minima, and one in seven Huang–Rhys factors, moved by 10% or more. Searching 26 crossings in all coordinates changed their barriers by about 20% of their mean, and lowered 5 by over 0.1 eV. In a small cell, VASP's HSE06 repeated 172 sums of the two relaxation energies to 0.3% of their mean in the wider gaps, and to 0.5% in the narrower. In one more it ended in another electronic state, and was 55% higher. A barrier that rests on an extended curve is rough. Searching 61 defects again, with three times the random moves, found a lower state at 7 of their 183 stable charges (4%).", "definitions": "Q is the mass-weighted distance along the straight line from the higher charge's minimum (x = 0) to the lower's (x = 1). A charge's relaxation energy is its energy at the other's structure above its own minimum. Its phonon energy is from the cell's curvature along Q about that minimum, and its Huang–Rhys factor counts the phonons in its relaxation. A barrier on the curves is the least classical energy at which the two states meet, with the carrier at its band's edge. Tunnelling or a crossing off the line can make a real activation energy far lower, and a repulsive centre's field adds to it. Marcus's is (released − λ)²/4λ, for the mean relaxation energy λ, where the two are within twofold. A capture is inverted if it releases more than the final charge's relaxation energy. Light's energies are vertical ones, between the level and that band's edge. They're given where they lie in the gap and both charges keep the carrier on the defect, and don't show that it glows. A width is at half height, for a Gaussian. It takes one vibration along the line for all those in the cell, and so is narrower than they would give wherever soft and stiff ones both take part. A cross-section is for direct capture by many phonons alone, into one final structure, and is the coefficient over √(3kT/m), with the density-of-states mass. It leaves out capture through excited or hydrogen-like states, other vibrations, Auger capture and light, so a real one can be far larger. The carrier is taken to be in its band, though many oxides trap holes by themselves. A host's atom between the sites, with an empty site beside it, has sometimes just swung aside by about 1 Å, with its bonds whole. A small v is a vacancy.", "notes_with_values_in_HSE06_unless_they_name_another_method": ["This host has a very soft polar vibration, so its values depend more than most on the cell and the lattice.", "Some of these results are doubtful; see the notes after them."], "band_gap_eV": {"HSE06": 3.35, "DD-r²SCAN": 3.75, "HISS": 4.06, "r²SCAN": 2.3}, "level_above_valence_band_eV": {"HSE06": 1.04, "DD-r²SCAN": 0.95, "HISS": 1.44}, "distance_between_the_minima_u½Å": {"HSE06": 5.69, "DD-r²SCAN": 6.46, "HISS": 5.97}, "longest_move_of_an_atom_Å": {"HSE06": 0.95, "DD-r²SCAN": 1.14, "HISS": 1.18}, "part_of_each_relaxation_energy_from_ions_beyond_the_cell_eV": 0.31, "states": [{"charge": 0, "net_spin_μB": 0, "structure_in_HSE06": "One O lies between the sites, with 1 O at 1.46 Å, 1 Ti at 1.97 Å and 2 Sr at 2.41 to 2.43 Å. One Mg lies on a 6-fold site of Ti, with 5 O at 1.96 to 2.03 Å. A 6-fold site of O is empty, 1.09 Å from the O and 2.08 Å from the Mg. Those two atoms are 2.85 Å apart.", "relaxation_energy_eV": {"HSE06": 2.05, "DD-r²SCAN": 1.86, "HISS": 2.91}, "phonon_energy_meV": {"HSE06": 56, "DD-r²SCAN": 59, "HISS": 72}, "Huang_Rhys_factor": {"HSE06": 35.0, "DD-r²SCAN": 30.0, "HISS": 40.0}}, {"charge": -1, "net_spin_μB": 1, "structure_in_HSE06": "One Mg lies on a 6-fold site of Ti, with 6 O at 2.02 to 2.09 Å.", "relaxation_is_a_rough_one_from_an_extended_curve_in": "HSE06, DD-r²SCAN and HISS", "relaxation_energy_eV": {"HSE06": 4.23, "DD-r²SCAN": 4.34, "HISS": 4.77}, "phonon_energy_meV": {"HSE06": 25, "DD-r²SCAN": 29, "HISS": 33}, "Huang_Rhys_factor": {"HSE06": 160.0, "DD-r²SCAN": 140.0, "HISS": 140.0}}], "electron_capture": {"reaction": "Mg_Ti(0) + e⁻ → Mg_Ti(-1)", "centre": "neutral", "energy_released_eV": {"HSE06": 2.31, "DD-r²SCAN": 2.8, "HISS": 2.62}, "barrier_rests_on_an_extended_curve_in": "HSE06, DD-r²SCAN and HISS", "Marcus's_barrier_eV": {"HISS": 0.1}, "no_cross_section": "No usable electron–phonon coupling was obtained."}, "hole_capture": {"reaction": "Mg_Ti(-1) + h⁺ → Mg_Ti(0)", "centre": "attractive", "energy_released_eV": {"HSE06": 1.04, "DD-r²SCAN": 0.95, "HISS": 1.44}, "barrier_rests_on_an_extended_curve_in": "HSE06", "Marcus's_barrier_eV": {"HISS": 0.38}, "no_cross_section": "No usable electron–phonon coupling was obtained."}, "agreement_between_methods": {"the_level_lies": {"in the gap's lower half": "HSE06, DD-r²SCAN and HISS"}, "the_lower_barrier_on_the_curves_is": {"the electron's": "HSE06, DD-r²SCAN and HISS"}, "the_electron's_capture_is": {"not inverted": "HSE06, DD-r²SCAN and HISS"}, "the_hole's_capture_is": {"not inverted": "HSE06, DD-r²SCAN and HISS"}, "range_of_λ_among_the_hybrids_as_percent_of_its_mean": 22}, "atoms_in_HSE06": {"orbital_that_takes_the_carrier": "By Löwdin's projections at x = 0.5 and one k-point, which can make like atoms differ, it has 42% on O2 (mostly p) and 41% on O1 (mostly p), and 2% on the half of the atoms that is furthest from the defect.", "bonds_and_near_distances_that_change_most_Å_from_0_to_-1": ["O2–O1 1.462 → 2.393", "Sr3–O1 3.711 → 2.888", "O1–Mg1 2.852 → 2.094", "Sr4–O1 3.735 → 3.032", "Sr2–O1 2.433 → 2.686", "Sr2–O9 2.951 → 2.720"], "columns": "atom | place at x = 0, in Å from the defect's middle | move to x = 1, in Å | moments at x = 0 and 1, in μB | Bader charges likewise", "nearest_atoms": ["O1 | 0.30 -1.23 0.01 | 0.23 0.92 0.07 | 0.00 0.55 | -0.74 -1.07", "Mg1 | -0.84 1.39 -0.01 | 0.05 -0.07 -0.01 | 0.00 0.01 | 1.75 1.75", "O2 | 0.62 -2.65 0.06 | 0.00 -0.05 0.04 | 0.00 0.34 | -0.77 -1.19", "O3 | -2.06 2.92 0.02 | -0.04 -0.06 -0.07 | 0.00 0.00 | -1.38 -1.37", "Ti1 | 2.26 -1.41 -0.07 | -0.14 -0.04 0.00 | 0.00 -0.02 | 2.33 2.39", "O4 | -2.30 0.00 0.01 | 0.01 -0.03 -0.05 | 0.00 0.01 | -1.36 -1.37", "O5 | -0.69 1.25 -2.01 | 0.03 0.08 -0.03 | 0.00 0.00 | -1.40 -1.38", "O6 | -0.67 1.20 2.00 | -0.17 0.11 0.04 | 0.00 0.00 | -1.39 -1.37", "O7 | 0.85 2.53 0.00 | -0.04 0.07 0.06 | 0.00 0.02 | -1.38 -1.37", "Sr1 | -0.87 -1.49 2.10 | 0.08 0.03 -0.12 | 0.00 0.00 | 1.63 1.63", "Sr2 | -0.84 -1.49 -2.13 | 0.10 0.03 0.14 | 0.00 0.00 | 1.63 1.64", "O8 | 3.13 0.18 0.00 | 0.11 -0.10 -0.04 | 0.00 0.02 | -1.33 -1.35", "O9 | 2.10 -1.42 -1.93 | -0.12 -0.01 -0.01 | 0.00 0.00 | -1.34 -1.35", "O10 | 2.08 -1.35 1.98 | 0.08 -0.07 0.02 | 0.00 0.00 | -1.34 -1.34", "Sr3 | 2.04 1.35 2.02 | -0.03 -0.06 -0.06 | 0.00 0.00 | 1.63 1.63", "Sr4 | 2.04 1.34 -2.08 | -0.03 -0.04 0.06 | 0.00 0.00 | 1.63 1.63", "O11 | 0.63 -5.43 0.00 | -0.02 -0.07 0.08 | 0.00 0.03 | -1.35 -1.35"]}, "curves_in_HSE06": {"columns": "x | Q in u½Å | the cell's energy in eV above its own minimum, of Mg_Ti(0) | of Mg_Ti(-1). Brackets mark a point that the curve leaves out, as one charge's electrons are changing their state there or before it, and a dash one that wasn't obtained.", "points": ["-0.37 | -2.11 | 2.650 | (5.277)", "-0.29 | -1.65 | 1.444 | (4.079)", "-0.21 | -1.17 | 0.636 | (3.281)", "-0.13 | -0.73 | 0.221 | (2.876)", "0.00 | 0.00 | 0.000 | (2.669)", "0.12 | 0.71 | 0.146 | (2.759)", "0.25 | 1.42 | 0.487 | 1.917", "0.38 | 2.13 | 0.905 | 1.192", "0.50 | 2.85 | 1.307 | 0.690", "0.62 | 3.56 | (1.609) | 0.358", "0.75 | 4.27 | (1.754) | 0.150", "0.88 | 4.98 | (1.774) | 0.036", "1.00 | 5.69 | (1.740) | 0.000", "1.25 | 7.09 | (1.768) | 0.139", "1.50 | 8.53 | (2.243) | 0.670", "1.69 | 9.62 | – | 1.408", "1.91 | 10.87 | – | 2.591"]}, "host_crystal": {"primitive_cell_Å": ["-5.5178 0.0000 0.0000", "0.0000 -5.5178 0.0000", "2.7589 2.7589 3.9129"], "supercell_matrix": [[-2, 1, 0], [-1, -1, 1], [2, 1, 3]], "nearest_image_Å": 12.3, "means_over_directions_in_r²SCAN": {"optical_permittivity": 5.65, "static_permittivity": 335.0, "mean_longitudinal_optical_phonon_meV": 91}, "masses_of_one_band_and_valley_in_HSE06": {"electron": {"density_of_states": 1.0, "harmonic_mean": 0.59}, "hole": {"density_of_states": 3.2, "harmonic_mean": 1.2}}}, "notes_on_the_results": {"notes_with_values_in_HSE06_unless_they_name_another_method": ["At the other charge's structure Mg_Ti(0) has a lower electronic state than the one whose values are given: by 0.66 eV in HSE06 (net spin 2 μB), 0.77 eV in DD-r²SCAN (net spin 2 μB) and 1.13 eV in HISS (net spin 2 μB).", "This Mg_Ti(-1) lies 0.03 eV above the lowest that was found at that charge. The level between the two charges' lowest states is at 1.01 eV from the valence band's edge.", "Mg_Ti(-1) is never the lowest charge (a negative U), by at least 0.37 eV: 0 and -2 are equal at 0.64 eV from the valence band's edge.", "In HSE06 the relaxation energy of Mg_Ti(0) is from a calculated point that the curves leave out, where the carrier has partly spread. The extended curve passes above it, at 4.03 eV, since the spreading lowers that point and the extension can overshoot, so the hole's barrier is rough.", "In HSE06 and HISS an atom moves by over 0.6 Å, so one straight vibration describes the change only roughly.", "In DD-r²SCAN the relaxation energy of Mg_Ti(0) is from a calculated point that the curves leave out, where the carrier has partly spread. The extended curve passes above it, at 3.70 eV, since the spreading lowers that point and the extension can overshoot.", "In DD-r²SCAN a curve has a hump between the minima, so the straight line is a poor path, and its barriers, phonon energies and cross-sections may be far off.", "In HISS the relaxation energy of Mg_Ti(0) is from a calculated point that the curves leave out, where the carrier has partly spread. The extended curve passes above it, at 4.06 eV, since the spreading lowers that point and the extension can overshoot.", "In r²SCAN a carrier spread over the cell on relaxing, so there are no values.", "In the search for starts, HSE06's perfect cell of this host gained energy by distorting, and a defect's two charges may take unequal parts of that gain."]}, "run_times": ["HSE06 relaxation and search for lower electronic states in our DFT code, 3 runs (130 atoms): 28 to 48 s each on one H100.", "HSE06 in our DFT code: both charges' relaxations, the points of both curves, and the searches for lower electronic states (130 atoms): 237 s on one H100.", "HSE06 relaxation of the perfect supercell, and band edges in the primitive cell, in our DFT code (130 atoms): 22 s on one H100.", "DD-r²SCAN in our DFT code: both charges' relaxations, the points of both curves, and the searches for lower electronic states (130 atoms): 302 s on one H100.", "DD-r²SCAN relaxation of the perfect supercell, and band edges in the primitive cell, in our DFT code (130 atoms): 32 s on one H100.", "HISS in our DFT code: both charges' relaxations, the points of both curves, and the searches for lower electronic states (130 atoms): 358 s on one H100.", "HISS relaxation of the perfect supercell, and band edges in the primitive cell, in our DFT code (130 atoms): 38 s on one H100.", "r²SCAN in our DFT code: both charges' relaxations, the points of both curves, and the searches for lower electronic states (130 atoms): 1,149 s on 32 vCPUs (AMD EPYC 9755).", "r²SCAN relaxation of the perfect supercell, and band edges in the primitive cell, in our DFT code (130 atoms): 18 s on 32 vCPUs (Intel Xeon)."]}